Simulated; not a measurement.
{"formula": "Pu2HBr3", "space_group": "C2/m", "property": "Bader charges", "method": {"name": "r²SCAN+U (U = 1 eV on Pu), with Bader's analysis of the density", "program": "our DFT code", "known_error": "In our tests on over 100 crystals, our DFT code's and VASP's mean charges of an element differed by 0.01 e in the median, and by about 0.3 e at most, in perchlorates, where our DFT code's match a calculation with all the electrons."}, "notes": ["Sites are numbered by element in the order of the structure's list, and are given only where an element's atoms differ by 0.05 e or more.", "A Bader charge is not an oxidation state: in a salt it's usually smaller, and in an alloy it also counts how the atoms share the space.", "Our own script averages the atoms' charges, and gives any maximum of the density on a bond between two like atoms of a non-metal or metalloid to those atoms.", "Electrons between the atoms, as in an electride, count as an atom's unless the density has a maximum there.", "The values leave out spin–orbit coupling.", "The remaining notes are on the crystal's structure and ground state.", "The ground state's moments on plutonium are the spins alone, without the orbital moments that spin–orbit coupling brings. The real moments on plutonium, and their order, may be quite different, and in many such metals they vanish.", "r²SCAN+U can choose the wrong magnetic order, or give one to a crystal that really has none."], "caution": "The crystal's structure or ground state is in some doubt; see the notes after the results.", "structure": {"cell": {"a": 16.382, "b": 4.202, "c": 11.007, "beta": 116.63}, "sites": [["Pu", "4i", 0.0893, 0, 0.4503], ["Pu", "4i", 0.3622, 0, 0.2003], ["H", "4i", 0.0775, 0, 0.6634], ["Br", "4i", 0.1558, 0, 0.0061], ["Br", "4i", 0.2702, 0, 0.3806], ["Br", "4i", 0.4468, 0, 0.7636]], "relaxed_in": "r²SCAN+U (U = 1 eV on Pu)", "starting_structure": "a calculated one from the Alexandria database"}, "values": {"mean_charges_e": {"Pu": 1.45, "H": -0.74, "Br": -0.72}, "charges_of_unlike_sites_e": {"Pu1": 1.34, "Pu2": 1.56}, "mean_basin_volumes_Å3": {"Pu": 24.9, "H": 10.7, "Br": 35.9}}, "ground_state": {"method": "r²SCAN+U", "program": "our DFT code", "energy_above_hull_meV_per_atom": 1, "magnetic_order": "ferromagnetic", "kind_of_order_is_decided_in_this_method": false}, "notes_on_the_results": {"notes": ["The remaining notes are on the crystal's structure and ground state.", "The lowest calculated mixture of competing phases rests on the fitted energy of Pu, with which that metal's compounds can be off by 1 eV for each of its atoms. Alloys and other metal-rich compounds of Pu are left out in r²SCAN+U, and one of them might lower the mixture.", "The magnetic order is undecided, since the lowest states are too close to rank with confidence.", "The gap depends on the order: in r²SCAN+U and on the same k-points, another state, with a net moment of 6.0 μB per formula unit, has a gap of 0.21 eV.", "An order of the f orbitals shifts atoms by up to 0.02 Å, which is averaged out in the structure that is given.", "The crystal comes out as a metal with its U, which suits insulators: a U favours moments, and an order of charges or orbitals that would open a gap can be missed."]}, "run_times": {"this_property": ["Our DFT code, r²SCAN+U single point with Bader charges (12 atoms, 288 k-points, spin-polarised): 7.0 min on 16 vCPUs (Intel Xeon)."]}}